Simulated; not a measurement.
{"formula": "Ca2Ag7In12", "space_group": "P-6", "property": "electric field gradients and quadrupole couplings", "method": {"name": "r²SCAN", "program": "dft", "known_error": "In our tests on 74 crystals, 83 quadrupole couplings of various elements lay typically 10% from the measured ones, and within 25% four times in five, though small ones can be far off."}, "notes": ["The gradients are for atoms at rest. Vzz is the tensor's principal value of largest size. A coupling is the size of eQVzz/h, for the isotope's tabulated quadrupole moment Q (Stone, IAEA, INDC(NDS)-0833, 2021). A site's number counts its element's sites in the structure's order.", "Spin–orbit coupling is left out, which can move the gradients at and beside In. In our tests it moved some heavy elements' by next to nothing, and Bi's in Bi₂Se₃ by over half."], "caution": "Some of these results are doubtful; see the notes after them.", "values": {"sites": {"Ca1": {"Vzz_1e21_V_per_m2": -1.31, "asymmetry": 0.0, "isotope": "43Ca", "quadrupole_coupling_size_MHz": 1.3, "highest_NQR_line_MHz": 0.278}, "Ca2": {"Vzz_1e21_V_per_m2": -0.88, "asymmetry": 0.0, "isotope": "43Ca", "quadrupole_coupling_size_MHz": 0.869, "highest_NQR_line_MHz": 0.186}, "Ag1": {"Vzz_1e21_V_per_m2": 3.56, "asymmetry": 0.0}, "Ag2": {"Vzz_1e21_V_per_m2": -5.91, "asymmetry": 0.52}, "Ag3": {"Vzz_1e21_V_per_m2": 4.62, "asymmetry": 0.79}, "In1": {"Vzz_1e21_V_per_m2": -8.05, "asymmetry": 0.74, "Vzz_axis": "at right angles to c", "isotope": "115In", "quadrupole_coupling_size_MHz": 150, "highest_NQR_line_MHz": 23.9}, "In2": {"Vzz_1e21_V_per_m2": -4.23, "asymmetry": 0.48, "Vzz_axis": "at right angles to c", "isotope": "115In", "quadrupole_coupling_size_MHz": 79.0, "highest_NQR_line_MHz": 12.9}, "In3": {"Vzz_1e21_V_per_m2": -4.11, "asymmetry": 0.98, "isotope": "115In", "quadrupole_coupling_size_MHz": 76.7, "highest_NQR_line_MHz": 11.7}, "In4": {"Vzz_1e21_V_per_m2": 4.25, "asymmetry": 0.44, "Vzz_axis": "at right angles to c", "isotope": "115In", "quadrupole_coupling_size_MHz": 79.3, "highest_NQR_line_MHz": 13.0}}}, "structure": {"cell": {"a": 11.391, "c": 4.35}, "sites": [["Ca", "1a", 0, 0, 0], ["Ca", "1d", "1/3", "2/3", 0.5], ["Ag", "1e", "2/3", "1/3", 0], ["Ag", "3j", 0.0809, 0.4713, 0], ["Ag", "3k", 0.2337, 0.1959, 0.5], ["In", "3j", 0.11, 0.7257, 0], ["In", "3j", 0.3828, 0.1737, 0], ["In", "3k", 0.0504, 0.2891, 0.5], ["In", "3k", 0.5292, 0.4223, 0.5]], "relaxed_in": "r²SCAN", "starting_structure": "a calculated one from the Alexandria database"}, "ground_state": {"method": "r²SCAN", "program": "dft", "energy_above_hull_meV_per_atom": 53, "magnetic_order": "none"}, "notes_on_the_results": {"notes": ["At In2, a coarser mesh of k-points changes the gradient by 5%.", "At In3, a coarser mesh of k-points changes the gradient by 9%.", "By Löwdin's projections, In1's p orbital along the axis of Vzz holds 0.91 electrons, and the two across it 0.70 each on average; In2's p orbital along the axis of Vzz holds 0.80 electrons, and the two across it 0.68 each on average; In4's p orbital along the axis of Vzz holds 0.60 electrons, and the two across it 0.64 each on average. These counts move charge from anions to cations, so they compare only between sites with like neighbours, and to about 0.03 electron. In our tests such counts followed large changes of a gradient, but not always those of about 10%.", "At Ca1, Ca2, Ag1, Ag2 and Ag3, a coarser mesh of k-points may change the gradient by up to a quarter, or by 0.04 × 10²¹ V/m² where it is small.", "Where the asymmetry is near 1, Vzz's sign and axis say little."]}, "run_times": {"this_property": ["r²SCAN single point with electric field gradients, 2 runs (21 atoms): 40 s (300 k-points) and 1.9 min (540 k-points) on 16 vCPUs (Intel Xeon).", "r²SCAN single point (21 atoms, 300 k-points): 89 s on 16 vCPUs (Intel Xeon).", "Together these used 65 vCPU-minutes."]}}